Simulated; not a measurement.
{"formula": "Li3PrPm2Te6", "space_group": "C2/m", "property": "effective masses", "method": {"name": "r²SCAN+rVV10 without spin–orbit coupling or phonons, as the bare bands' conductivity masses, averaged over each edge's carriers at 300 K", "program": "Our DFT code and BoltzTraP2 26.3.1", "known_error": "We have no test with 4f electrons in the core, and in our tests against HSE06 with spin–orbit coupling, r²SCAN's mean masses were 8% off for the electrons of 12 semiconductors and 13% off for the holes of nine, which were mostly too light."}, "notes": ["A carrier's mass is the harmonic mean over directions.", "The distance to the next band is the least at one k-point, among the states within 0.1 eV of the edge.", "Spin–orbit coupling on its heavy atoms can change the masses markedly.", "Real 4f levels, which are left out, can lie within the gap, and then take the place of a band edge.", "Coordinates of k are in the reciprocal axes of the conventional cell.", "The remaining notes are on the crystal's structure and ground state.", "Pr and Pm are calculated as trivalent, with their 4f electrons held in the core, so those moments and levels are left out. Their PAW files are pslibrary's, regenerated with an added f projector that was set by agreement with VASP.", "Without spin–orbit coupling, a narrow gap in r²SCAN+rVV10 of a compound of Sb, Te, Hg or Tl can be too wide as well as too narrow.", "With spin–orbit coupling a gap in r²SCAN+rVV10 is usually too narrow, so it needn't be nearer the real one than the gap without.", "The ground state's values with spin–orbit coupling are our DFT code's without it, plus the changes that VASP finds in r²SCAN, since our DFT code can't add it with our PAW files that hold 4f electrons in the core."], "caution": "The crystal's structure or ground state is in some doubt; see the notes after the results.", "structure": {"cell": {"a": 7.675, "b": 13.297, "c": 7.505, "beta": 109.87}, "sites": [["Li", "2a", 0, 0, 0], ["Li", "4g", 0, 0.3337, 0], ["Pr", "2d", 0, 0.5, 0.5], ["Pm", "4h", 0, 0.1667, 0.5], ["Te", "4i", 0.2503, 0, 0.7621], ["Te", "8j", 0.2447, 0.1684, 0.2386]], "relaxed_in": "r²SCAN+rVV10", "starting_structure": "a calculated one from the Alexandria database"}, "values": {"electron_mass_mₑ": 0.38, "electron_masses_by_direction_mₑ": {"at 2° from the normal to the ab plane": 0.43, "across that direction": 0.36}, "electron_density_of_states_mass_mₑ": 1.0, "effective_density_of_conduction_states_at_300_K_per_cm3": 2.5e+19, "conduction_bottom_at": "zone-boundary point k = (0.5, 0.5, −0.5)", "distance_to_the_next_conduction_band_eV": 0.39, "hole_mass_mₑ": 0.51, "hole_masses_by_direction_mₑ": {"normal to the ab plane": 0.23, "along b": 1.3, "along a": 1.3}, "hole_density_of_states_mass_mₑ": 0.92, "effective_density_of_valence_states_at_300_K_per_cm3": 2.2e+19, "valence_top_at": "Γ", "distance_to_the_next_valence_band_eV": 0.09}, "ground_state": {"method": "r²SCAN+rVV10", "program": "our DFT code", "energy_above_hull_meV_per_atom": 1, "magnetic_order_without_4f_moments": "none"}, "notes_on_the_results": {"notes": ["The remaining notes are on the crystal's structure and ground state.", "The ground state's band edges weren't searched for again with spin–orbit coupling, so its gap with that may be too wide."]}, "run_times": {"this_property": ["Our DFT code, r²SCAN+rVV10 single point with band energies, 6 runs (12 atoms, 3×3×3 k-mesh): from 4 s (bands at 55 k-points) to 32 s (bands at 320 k-points) on 16 vCPUs, summing to 1.8 min.", "BoltzTraP2, band interpolation and Boltzmann transport (12 atoms, 5 bands, 648 irreducible k-points): 28 s on 4 vCPUs (AMD EPYC).", "Together these used 31 vCPU-minutes."]}}